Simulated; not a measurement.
{"formula": "CaBiPuO6", "space_group": "P-31c", "property": "orbital make-up of the electronic states", "method": {"name": "r²SCAN+U (U = 1 eV on Pu), with Löwdin's projections of the states", "program": "dft", "known_error": "We haven't tested it with a U on an f shell, and without a U another choice of orbitals often changes a share by 10 to 60% of itself, and typically moves a centre by 0.1 eV, or by 0.3 for an early metal's d and 0.7 for a metal's p."}, "notes": ["The DFT code projects the states on free atoms' orbitals, made orthogonal by Löwdin's method, and our own script averages over energy, so counts and shares are approximate.", "A shell's centre is the mean energy of the middle 80% of its filled states, over all its element's atoms, and its marks are the means around their 10% and 90% points. Its count includes its share of the bonds, so a formally empty shell has one too.", "What a shell has below the lowest energy that is counted, as in the 2s bands of N, O and F, is left out, so its count can be short.", "Energies are from the valence-band top, and states are counted down to −12 eV, or −17 for Bi 6s. A shell may have gaps between its marks, so its centre is a mean and needn't be a level. Weight in a distant band can pull a mark far out, and the centre too.", "The U lowers the filled states of the shell that it acts on and raises the empty ones, so these figures depend on its size.", "In reality the 5f states of Pu are much changed by spin–orbit coupling and by correlation, which are left out, so their figures are only a rough guide.", "The shares of the highest filled and the lowest empty state are means over any states that are degenerate with them. Those within 0.3 eV can differ, since a flatter band nearby can outweigh that state.", "The rest of the states lies in shells that aren't named, such as most elements' outer s, or in no orbital, as between the atoms. Most metals' empty p shells aren't projected on, so their neighbours' counts and shares take in part of that weight.", "The empty d shell of Ca is projected on for the shares, and not for the counts.", "The d shells of Ca and Pu are wide enough to take in part of the neighbours' states, so their weight in the filled states can be too high.", "These states are calculated without spin–orbit coupling, which would split Bi 6p.", "The remaining notes are on the crystal's structure and ground state.", "With spin–orbit coupling a gap in r²SCAN+U is usually too narrow, so it needn't be nearer the real one than the gap without.", "r²SCAN+U can choose the wrong magnetic order, or give one to a crystal that really has none."], "caution": "The crystal's structure or ground state is in some doubt; see the notes after the results.", "values": {"filled_shells": {"Bi 6s": {"electrons_per_atom": 1.8, "centre_eV": -7.15, "lower_mark_eV": -9.7, "upper_mark_eV": -0.2}, "Bi 6p": {"electrons_per_atom": 1.2, "centre_eV": -3.47, "lower_mark_eV": -4.3, "upper_mark_eV": -1.4}, "Pu 6d": {"electrons_per_atom": 1.6, "centre_eV": -3.42, "lower_mark_eV": -5.7, "upper_mark_eV": -1.7}, "Pu 5f": {"electrons_per_atom": 4.7, "centre_eV": -1.8, "lower_mark_eV": -3.1, "upper_mark_eV": -0.7}, "O 2p": {"electrons_per_atom": 4.7, "centre_eV": -2.07, "lower_mark_eV": -3.9, "upper_mark_eV": -0.5}}, "shares_within_0.3_eV_of_the_valence_band_top_percent": {"O 2p": 65, "Bi 6s": 16, "Pu 5f": 10, "Pu 6d": 2, "Ca 3d": 2, "the rest": 5}, "shares_within_0.3_eV_of_the_conduction_band_bottom_percent": {"Pu 5f": 77, "O 2p": 18, "Bi 6p": 1, "Ca 3d": 1, "the rest": 2}, "shares_of_the_highest_filled_state_percent": {"O 2p": 71, "Bi 6s": 14, "Pu 5f": 5, "Pu 6d": 2, "Ca 3d": 1, "the rest": 6}, "shares_of_the_lowest_empty_state_percent": {"Pu 5f": 80, "O 2p": 15, "Bi 6p": 3, "Ca 3d": 1, "the rest": 2}}, "structure": {"cell": {"a": 5.814, "c": 9.354}, "sites": [["Ca", "2b", 0, 0, 0], ["Bi", "2c", "1/3", "2/3", 0.25], ["Pu", "2d", "2/3", "1/3", 0.25], ["O", "12i", 0.0427, 0.3761, 0.6336]], "relaxed_in": "r²SCAN+U (U = 1 eV on Pu)", "starting_structure": "a calculated one from the Alexandria database"}, "ground_state": {"method": "r²SCAN+U", "program": "dft", "energy_above_hull_meV_per_atom": 147, "magnetic_order": "antiferromagnetic", "kind_of_order_is_decided_in_this_method": false}, "notes_on_the_results": {"notes": ["The remaining notes are on the crystal's structure and ground state.", "The ground state's moments on plutonium are the spins alone, without the orbital moments that spin–orbit coupling brings. The real moments on plutonium, and their order, may be quite different, or they may vanish.", "The magnetic order is undecided, since the lowest states are too close to rank with confidence.", "The electrons with a U may settle in several states, and this is the lowest that a search found in this cell.", "The ground state's band edges weren't searched for again with spin–orbit coupling, so its gap with that may be too wide."]}, "run_times": {"this_property": ["r²SCAN+U single point with density of states, 2 runs (36 atoms, 45 k-points, 360-point k-mesh for the density of states, spin-polarised): 8.6 to 11 min each on 16 vCPUs (Intel Xeon).", "Of these, the runs added for the analysis of the shells (methods run: r²SCAN+U) used 2.3 vCPU-hours.", "Of these, the runs added for the analysis of the band edges (methods run: r²SCAN+U) used 2.9 vCPU-hours.", "A calculation may also rest on runs that weren't added for it."]}}